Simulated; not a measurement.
{"formula": "HfOsSi", "space_group": "P-62m", "property": "relaxed structure and formation energy", "method": {"name": "r²SCAN", "program": "dft", "known_error": "On alloys and other crystals with few anions or none in our tests, it missed measured formation enthalpies by 0.05 eV per atom and volumes by 1.5% on average. Its competing phases and elements may have used one too. Put on one zero, their energies agreed within 0.13 meV per atom in nine of ten, but about one magnetic run in fifty ended in another state."}, "notes": ["A learned potential took the relaxation's first steps, and DFT finished it. No distortion of lower symmetry was looked for, except any that an order of spins or orbitals brings, so the crystal may be unstable against one.", "The values with spin–orbit coupling rest on a further run, with no atom moved. All the others leave it out.", "The hull is built from a list of measured and predicted phases of these elements, in the same method. Most of those were relaxed by a learned potential and then loosely by DFT, which in a few left the potential's cell as it was.", "In our tests the cohesive energies of 22 transition metals missed by 0.4 eV per atom on average, and a compound carries its elements' errors in proportion.", "The states at the Fermi level are averaged over about 0.1 eV.", "A label such as Si1 counts that element's sites, in the structure's order.", "The formation energy is relative to hcp Hf, hcp Os and diamond Si.", "A real form can lie above another if it is made at high pressure or temperature. DFT can also misrank two forms, as r²SCAN puts rutile above anatase, and hcp Co above bcc."], "structure": {"cell": {"a": 6.599, "c": 3.722}, "sites": [["Hf", "3f", 0.4161, 0, 0], ["Os", "3g", 0.7533, 0, 0.5], ["Si", "1a", 0, 0, 0], ["Si", "2d", "1/3", "2/3", 0.5]], "relaxed_in": "r²SCAN", "before_relaxation": {"source": "a calculated one from the Materials Project", "space_group": "P-62m", "cell": {"a": 6.555, "c": 3.692}, "sites": [["Hf", "3f", 0.4185, 0, 0], ["Os", "3g", 0.7525, 0, 0.5], ["Si", "1a", 0, 0, 0], ["Si", "2d", "1/3", "2/3", 0.5]]}}, "values": {"formation_energy_eV_per_atom": -0.888, "energy_above_hull_meV_per_atom": 18, "cohesive_energy_eV_per_atom": 7.27, "band_gap_eV": 0.0, "states_at_fermi_level_per_eV_per_atom": 0.4, "unenhanced_sommerfeld_coefficient_mJ_per_K2_per_mol_of_atoms": 0.94, "density_g_per_cm3": 14.08, "volume_Å3_per_atom": 15.6, "magnetic_order": "none", "formation_energy_with_spin_orbit_eV_per_atom": -0.887, "band_gap_with_spin_orbit_eV": 0.0, "states_at_fermi_level_with_spin_orbit_per_eV_per_atom": 0.42, "dimensions_of_bonding": 3, "is_polar": false, "nearest_neighbours_Å": {"Os–Si": 2.47, "Hf–Si": 2.72}, "neighbours": {"Hf": "5 Si (4 at 2.72 and 1 at 2.75 Å), 6 Os (2 at 2.90 and 4 at 3.03 Å) and 4 Hf at 3.44 Å", "Os": "4 Si (2 at 2.47 and 2 at 2.53 Å), 2 Os at 2.82 Å and 6 Hf (2 at 2.90 and 4 at 3.03 Å)", "Si1": "6 Os at 2.47 Å and 3 Hf at 2.75 Å", "Si2": "3 Os at 2.53 Å and 6 Hf at 2.72 Å"}, "shortest_distances_of_other_pairs_Å": {"Si–Si": 3.72}, "lowest_mixture_of_other_formulas": [{"formula": "Hf4Os7Si6", "space_group": "Im-3m", "share_of_atoms": 0.472, "formation_energy_eV_per_atom": -0.711, "structure_is_from": "Alexandria"}, {"formula": "Hf2OsSi2", "space_group": "P4/mbm", "share_of_atoms": 0.417, "formation_energy_eV_per_atom": -0.886, "structure_is_from": "OQMD"}, {"formula": "HfOs", "space_group": "Pm-3m", "share_of_atoms": 0.111, "formation_energy_eV_per_atom": -0.773, "structure_is_from": "the Materials Project"}], "energy_above_that_mixture_meV_per_atom": -97}, "notes_on_the_results": {"notes": ["The crystal lies 18 meV per atom above another structure of this formula, one from the Materials Project in space group Ima2. That structure has a formation energy of −0.906 eV per atom and 15.5 Å³ per atom, and is listed with 18 atoms in its primitive cell. On its own mesh of k-points, that structure's gap is zero in r²SCAN. The Materials Project or the COD lists a sample in that space group.", "The relaxed crystal is itself among the listed phases, one from the Materials Project, and the Materials Project or the COD lists a sample in its space group.", "No lower state came from starting with parallel or opposed spins."]}, "run_times": {"relaxation_and_ground_state": ["The learned potential PET-MAD, first guess at the structure, which DFT may not use (9 atoms): 11 s on 4 vCPUs (AMD EPYC).", "r²SCAN single point, 9 runs: from 12 s (9 atoms, 270 k-points, light settings) to 45 s (18 atoms, 135 k-points, spin-polarised, light settings) on 4 vCPUs (AMD EPYC), summing to 3.4 min.", "r²SCAN single point, 3 runs (18 atoms, 180 k-points, spin-polarised, light settings): 34 to 45 s each on 16 vCPUs (AMD EPYC), summing to 1.9 min.", "r²SCAN relaxation (9 atoms, 360 k-points, 4 steps): 27 s on 4 vCPUs (AMD EPYC).", "r²SCAN single point with band energies (9 atoms, 396 k-points, bands at 148 k-points): 35 s on 4 vCPUs (AMD EPYC).", "r²SCAN single point with density of states (9 atoms, 200 k-points, 1,600-point k-mesh for the density of states): 25 s on 4 vCPUs (AMD EPYC).", "r²SCAN+SOC single point with density of states (9 atoms, 200 k-points, 1,600-point k-mesh for the density of states): 37 s on 16 vCPUs (AMD EPYC).", "Together these used 61 vCPU-minutes."]}}